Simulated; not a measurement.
{"series": "Core levels after adsorption of MgCp2 on bare silicides and aluminides", "what_changes": "the compound", "about": "These values are gathered from the members' own records, and the series may have further members that aren't given here. A pair of members is compared in the methods that have both. The methods disagree on it if two put it in opposite orders, each by more than any stated margin, and it's otherwise too close to tell if one is within that margin. Signs are counted likewise. A percentage is null where the mean size is within the margin. Agreement between methods doesn't show that they're right.", "quantities": [{"quantity": "Mg 2p3/2 binding energy from the Fermi level, in eV", "methods_and_checks": ["Plane-wave PAW DFT in VASP 6.6.1, as the difference of total energies with and without a core hole, corrected on a surface for the hole's periodic images. Each functional takes the same structure, which r²SCAN+rVV10 in our DFT code relaxed, mostly from a learned potential's proposal. Each element's binding energies are tied to one measured line, so the functionals' agreement on their size shows little, and it's their changes between members that test them. The runs have a frozen core, and on our test molecules r²SCAN's 2p shifts of Al, Si, P and S were on average 6 to 7% larger than all-electron PySCF's, by up to 0.6 eV, and some metals' were off by as large a share or more. A small shift whose initial- and final-state parts nearly cancel can be off by a larger one. A member with unlike atoms of an element gives the sort that its note names. Unless the quantity names an element, that atom can be of another element from one member to the next, as the one that binds comes first. Outside metals each face has its own zero, its vacuum level, so a change of binding energy between faces includes that of their potentials, and spectra wouldn't show it as it stands. Members can differ in their site and coverage, and their own records have the known errors."], "members": [{"member": "bare C54-TiSi₂(001)", "note": "2p3/2 of Mg in MgCp2, bonded to 7 C, and to 2 Si and Ti of the surface; its own record has a doubt; its sort is unchecked against measurements", "r²SCAN": 50.87, "RPBE": 50.75, "PBEsol": 50.64}, {"member": "bare CoSi₂(111), ending in a Si–Co–Si trilayer", "note": "2p3/2 of Mg in MgCp2, bonded to 3 C, and to Co and Si of the surface; its own record has a doubt; its sort is unchecked against measurements", "r²SCAN": 50.55, "RPBE": 50.51, "PBEsol": 50.39}, {"member": "bare NiSi(010), in the setting Pnma, whose b is the shortest axis", "note": "2p3/2 of Mg in MgCp2, bonded to 5 C, and to 2 Ni and Si of the surface; its own record has a doubt; its sort is unchecked against measurements", "r²SCAN": 50.5, "RPBE": 50.43, "PBEsol": 50.31}, {"member": "bare NiAl(110)", "note": "2p3/2 of Mg in MgCp2, bonded to 5 C, and to 2 Ni and Al of the surface; its own record has a doubt; its sort is unchecked against measurements", "r²SCAN": 50.42, "RPBE": 50.37, "PBEsol": 50.26}, {"member": "bare RuAl(110)", "note": "2p3/2 of Mg in MgCp2, bonded to 2 C, and to 2 Ru and 2 Al of the surface; its own record has a doubt; its sort is unchecked against measurements", "r²SCAN": 49.85, "RPBE": 49.86, "PBEsol": 49.79}], "agreement": {"margin": 0.1, "all methods": {"on_each_member's_sign": {"agree": 5, "disagree": 0}, "on_each_pair's_order": {"agree": 8, "disagree": 0, "too_close_to_tell": 2}}, "RPBE against r²SCAN": {"on_each_member's_sign": {"agree": 5, "disagree": 0}, "on_each_pair's_order": {"agree": 8, "disagree": 0, "too_close_to_tell": 2}, "mean_difference": -0.054, "mean_absolute_difference_as_percent_of_the_mean_size": 0.1, "mean_absolute_difference_in_changes_between_members_as_percent_of_their_mean_size": 13.4}, "PBEsol against r²SCAN": {"on_each_member's_sign": {"agree": 5, "disagree": 0}, "on_each_pair's_order": {"agree": 8, "disagree": 0, "too_close_to_tell": 2}, "mean_difference": -0.16, "mean_absolute_difference_as_percent_of_the_mean_size": 0.3, "mean_absolute_difference_in_changes_between_members_as_percent_of_their_mean_size": 17.1}}}, {"quantity": "shift from free MgCp2's Mg bonded to 10 C, in eV", "methods_and_checks": ["Plane-wave PAW DFT in VASP 6.6.1, as the difference of total energies with and without a core hole, corrected on a surface for the hole's periodic images. Each functional takes the same structure, which r²SCAN+rVV10 in our DFT code relaxed, mostly from a learned potential's proposal. Each element's binding energies are tied to one measured line, so the functionals' agreement on their size shows little, and it's their changes between members that test them. The runs have a frozen core, and on our test molecules r²SCAN's 2p shifts of Al, Si, P and S were on average 6 to 7% larger than all-electron PySCF's, by up to 0.6 eV, and some metals' were off by as large a share or more. A small shift whose initial- and final-state parts nearly cancel can be off by a larger one. A member with unlike atoms of an element gives the sort that its note names. Unless the quantity names an element, that atom can be of another element from one member to the next, as the one that binds comes first. Outside metals each face has its own zero, its vacuum level, so a change of binding energy between faces includes that of their potentials, and spectra wouldn't show it as it stands. Members can differ in their site and coverage, and their own records have the known errors."], "members": [{"member": "bare C54-TiSi₂(001)", "note": "2p3/2 of Mg in MgCp2, bonded to 7 C, and to 2 Si and Ti of the surface; counted from free MgCp2's Mg bonded to 10 C; its own record has a doubt; its sort is unchecked against measurements", "r²SCAN": -2.03, "RPBE": -2.11, "PBEsol": -2.02}, {"member": "bare CoSi₂(111), ending in a Si–Co–Si trilayer", "note": "2p3/2 of Mg in MgCp2, bonded to 3 C, and to Co and Si of the surface; counted from free MgCp2's Mg bonded to 10 C; its own record has a doubt; its sort is unchecked against measurements", "r²SCAN": -0.82, "RPBE": -0.96, "PBEsol": -0.91}, {"member": "bare NiSi(010), in the setting Pnma, whose b is the shortest axis", "note": "2p3/2 of Mg in MgCp2, bonded to 5 C, and to 2 Ni and Si of the surface; counted from free MgCp2's Mg bonded to 10 C; its own record has a doubt; its sort is unchecked against measurements", "r²SCAN": -1.44, "RPBE": -1.55, "PBEsol": -1.46}, {"member": "bare NiAl(110)", "note": "2p3/2 of Mg in MgCp2, bonded to 5 C, and to 2 Ni and Al of the surface; counted from free MgCp2's Mg bonded to 10 C; its own record has a doubt; its sort is unchecked against measurements", "r²SCAN": -1.42, "RPBE": -1.54, "PBEsol": -1.43}, {"member": "bare RuAl(110)", "note": "2p3/2 of Mg in MgCp2, bonded to 2 C, and to 2 Ru and 2 Al of the surface; counted from free MgCp2's Mg bonded to 10 C; its own record has a doubt; its sort is unchecked against measurements", "r²SCAN": -2.07, "RPBE": -2.08, "PBEsol": -1.92}], "agreement": {"margin": 0.1, "all methods": {"on_each_member's_sign": {"agree": 5, "disagree": 0}, "on_each_pair's_order": {"agree": 8, "disagree": 0, "too_close_to_tell": 2}}, "RPBE against r²SCAN": {"on_each_member's_sign": {"agree": 5, "disagree": 0}, "on_each_pair's_order": {"agree": 8, "disagree": 0, "too_close_to_tell": 2}, "mean_difference": -0.092, "mean_absolute_difference_as_percent_of_the_mean_size": 5.9, "mean_absolute_difference_in_changes_between_members_as_percent_of_their_mean_size": 9.6}, "PBEsol against r²SCAN": {"on_each_member's_sign": {"agree": 5, "disagree": 0}, "on_each_pair's_order": {"agree": 8, "disagree": 0, "too_close_to_tell": 2}, "mean_difference": 0.008, "mean_absolute_difference_as_percent_of_the_mean_size": 3.6, "mean_absolute_difference_in_changes_between_members_as_percent_of_their_mean_size": 16.4}}}, {"quantity": "C 1s binding energy from the Fermi level, in eV", "methods_and_checks": ["Plane-wave PAW DFT in VASP 6.6.1, as the difference of total energies with and without a core hole, corrected on a surface for the hole's periodic images. Each functional takes the same structure, which r²SCAN+rVV10 in our DFT code relaxed, mostly from a learned potential's proposal. Each element's binding energies are tied to one measured line, so the functionals' agreement on their size shows little, and it's their changes between members that test them. The runs have a frozen core, and on our test molecules r²SCAN's 2p shifts of Al, Si, P and S were on average 6 to 7% larger than all-electron PySCF's, by up to 0.6 eV, and some metals' were off by as large a share or more. A small shift whose initial- and final-state parts nearly cancel can be off by a larger one. A member with unlike atoms of an element gives the sort that its note names. Unless the quantity names an element, that atom can be of another element from one member to the next, as the one that binds comes first. Outside metals each face has its own zero, its vacuum level, so a change of binding energy between faces includes that of their potentials, and spectra wouldn't show it as it stands. Members can differ in their site and coverage, and their own records have the known errors."], "members": [{"member": "bare C54-TiSi₂(001)", "note": "1s of C in MgCp2, bonded to H and 2 C, and to Ti of the surface; its own record has a doubt; its sort is unchecked against measurements", "r²SCAN": 284.13, "RPBE": 284.09, "PBEsol": 284.18}, {"member": "bare CoSi₂(111), ending in a Si–Co–Si trilayer", "note": "1s of C in MgCp2, bonded to H and 2 C, and to Si and Co of the surface; its own record has a doubt; its sort is unchecked against measurements", "r²SCAN": 284.54, "RPBE": 284.57, "PBEsol": 284.68}, {"member": "bare NiSi(010), in the setting Pnma, whose b is the shortest axis", "note": "1s of C in MgCp2, bonded to H and 2 C, and to Ni of the surface; its own record has a doubt; its sort is unchecked against measurements", "r²SCAN": 284.23, "RPBE": 284.2, "PBEsol": 284.3}, {"member": "bare NiAl(110)", "note": "1s of C in MgCp2, bonded to H and 2 C, and to Ni of the surface; its own record has a doubt; its sort is unchecked against measurements", "r²SCAN": 284.01, "RPBE": 284.04, "PBEsol": 284.14}, {"member": "bare RuAl(110)", "note": "1s of C in MgCp2, bonded to H and 2 C, and to Ru of the surface; its own record has a doubt; its sort is unchecked against measurements", "r²SCAN": 283.93, "RPBE": 283.96, "PBEsol": 284.07}], "agreement": {"margin": 0.1, "all methods": {"on_each_member's_sign": {"agree": 5, "disagree": 0}, "on_each_pair's_order": {"agree": 7, "disagree": 0, "too_close_to_tell": 3}}, "RPBE against r²SCAN": {"on_each_member's_sign": {"agree": 5, "disagree": 0}, "on_each_pair's_order": {"agree": 7, "disagree": 0, "too_close_to_tell": 3}, "mean_difference": 0.004, "mean_absolute_difference_as_percent_of_the_mean_size": 0.0, "mean_absolute_difference_in_changes_between_members_as_percent_of_their_mean_size": 13.9}, "PBEsol against r²SCAN": {"on_each_member's_sign": {"agree": 5, "disagree": 0}, "on_each_pair's_order": {"agree": 7, "disagree": 0, "too_close_to_tell": 3}, "mean_difference": 0.106, "mean_absolute_difference_as_percent_of_the_mean_size": 0.0, "mean_absolute_difference_in_changes_between_members_as_percent_of_their_mean_size": 17.4}}}, {"quantity": "shift from free MgCp2's C bonded to H, 2 C and Mg, in eV", "methods_and_checks": ["Plane-wave PAW DFT in VASP 6.6.1, as the difference of total energies with and without a core hole, corrected on a surface for the hole's periodic images. Each functional takes the same structure, which r²SCAN+rVV10 in our DFT code relaxed, mostly from a learned potential's proposal. Each element's binding energies are tied to one measured line, so the functionals' agreement on their size shows little, and it's their changes between members that test them. The runs have a frozen core, and on our test molecules r²SCAN's 2p shifts of Al, Si, P and S were on average 6 to 7% larger than all-electron PySCF's, by up to 0.6 eV, and some metals' were off by as large a share or more. A small shift whose initial- and final-state parts nearly cancel can be off by a larger one. A member with unlike atoms of an element gives the sort that its note names. Unless the quantity names an element, that atom can be of another element from one member to the next, as the one that binds comes first. Outside metals each face has its own zero, its vacuum level, so a change of binding energy between faces includes that of their potentials, and spectra wouldn't show it as it stands. Members can differ in their site and coverage, and their own records have the known errors."], "members": [{"member": "bare C54-TiSi₂(001)", "note": "1s of C in MgCp2, bonded to H and 2 C, and to Ti of the surface; counted from free MgCp2's C bonded to H, 2 C and Mg; its own record has a doubt; its sort is unchecked against measurements", "r²SCAN": -2.08, "RPBE": -2.15, "PBEsol": -2.06}, {"member": "bare CoSi₂(111), ending in a Si–Co–Si trilayer", "note": "1s of C in MgCp2, bonded to H and 2 C, and to Si and Co of the surface; counted from free MgCp2's C bonded to H, 2 C and Mg; its own record has a doubt; its sort is unchecked against measurements", "r²SCAN": -0.14, "RPBE": -0.27, "PBEsol": -0.2}, {"member": "bare NiSi(010), in the setting Pnma, whose b is the shortest axis", "note": "1s of C in MgCp2, bonded to H and 2 C, and to Ni of the surface; counted from free MgCp2's C bonded to H, 2 C and Mg; its own record has a doubt; its sort is unchecked against measurements", "r²SCAN": -1.03, "RPBE": -1.15, "PBEsol": -1.05}, {"member": "bare NiAl(110)", "note": "1s of C in MgCp2, bonded to H and 2 C, and to Ni of the surface; counted from free MgCp2's C bonded to H, 2 C and Mg; its own record has a doubt; its sort is unchecked against measurements", "r²SCAN": -1.13, "RPBE": -1.24, "PBEsol": -1.13}, {"member": "bare RuAl(110)", "note": "1s of C in MgCp2, bonded to H and 2 C, and to Ru of the surface; counted from free MgCp2's C bonded to H, 2 C and Mg; its own record has a doubt; its sort is unchecked against measurements", "r²SCAN": -1.3, "RPBE": -1.35, "PBEsol": -1.22}], "agreement": {"margin": 0.1, "all methods": {"on_each_member's_sign": {"agree": 5, "disagree": 0}, "on_each_pair's_order": {"agree": 8, "disagree": 0, "too_close_to_tell": 2}}, "RPBE against r²SCAN": {"on_each_member's_sign": {"agree": 5, "disagree": 0}, "on_each_pair's_order": {"agree": 9, "disagree": 0, "too_close_to_tell": 1}, "mean_difference": -0.096, "mean_absolute_difference_as_percent_of_the_mean_size": 8.5, "mean_absolute_difference_in_changes_between_members_as_percent_of_their_mean_size": 5.1}, "PBEsol against r²SCAN": {"on_each_member's_sign": {"agree": 5, "disagree": 0}, "on_each_pair's_order": {"agree": 8, "disagree": 0, "too_close_to_tell": 2}, "mean_difference": 0.004, "mean_absolute_difference_as_percent_of_the_mean_size": 3.2, "mean_absolute_difference_in_changes_between_members_as_percent_of_their_mean_size": 7.7}}}, {"quantity": "shift from the substrate's own line, of a surface atom that the species has changed, in eV", "methods_and_checks": ["Plane-wave PAW DFT in VASP 6.6.1, as the difference of total energies with and without a core hole, corrected on a surface for the hole's periodic images. Each functional takes the same structure, which r²SCAN+rVV10 in our DFT code relaxed, mostly from a learned potential's proposal. Each element's binding energies are tied to one measured line, so the functionals' agreement on their size shows little, and it's their changes between members that test them. The runs have a frozen core, and on our test molecules r²SCAN's 2p shifts of Al, Si, P and S were on average 6 to 7% larger than all-electron PySCF's, by up to 0.6 eV, and some metals' were off by as large a share or more. A small shift whose initial- and final-state parts nearly cancel can be off by a larger one. A member with unlike atoms of an element gives the sort that its note names. Unless the quantity names an element, that atom can be of another element from one member to the next, as the one that binds comes first. Outside metals each face has its own zero, its vacuum level, so a change of binding energy between faces includes that of their potentials, and spectra wouldn't show it as it stands. Members can differ in their site and coverage, and their own records have the known errors."], "members": [{"member": "bare C54-TiSi₂(001)", "note": "2p3/2 of surface Ti bonded to 8 Si, and to C of the species; its own record has a doubt; its sort is unchecked against measurements", "r²SCAN": 0.73, "RPBE": 0.66, "PBEsol": 0.67}, {"member": "bare CoSi₂(111), ending in a Si–Co–Si trilayer", "note": "2p3/2 of surface Co bonded to H and 7 Si, and to C of the species; its own record has a doubt; its sort is unchecked against measurements", "r²SCAN": -0.1, "RPBE": -0.11, "PBEsol": -0.09}, {"member": "bare NiSi(010), in the setting Pnma, whose b is the shortest axis", "note": "2p3/2 of surface Ni bonded to 4 Si, and to 2 C of the species; its own record has a doubt; its sort is unchecked against measurements", "r²SCAN": -0.69, "RPBE": -0.67, "PBEsol": -0.66}, {"member": "bare NiAl(110)", "note": "2p3/2 of surface Ni bonded to 6 Al and 4 Ni, and to C of the species; its own record has a doubt; its sort is unchecked against measurements", "r²SCAN": -0.12, "RPBE": -0.14, "PBEsol": -0.14}, {"member": "bare RuAl(110)", "note": "3d5/2 of surface Ru bonded to 6 Al and 4 Ru, and to C of the species; its own record has a doubt; its sort is unchecked against measurements", "r²SCAN": -0.05, "RPBE": -0.04, "PBEsol": -0.03}], "agreement": {"margin": 0.1, "all methods": {"on_each_member's_sign": {"agree": 3, "disagree": 0, "too_close_to_tell": 2}, "on_each_pair's_order": {"agree": 7, "disagree": 0, "too_close_to_tell": 3}}, "RPBE against r²SCAN": {"on_each_member's_sign": {"agree": 3, "disagree": 0, "too_close_to_tell": 2}, "on_each_pair's_order": {"agree": 7, "disagree": 0, "too_close_to_tell": 3}, "mean_difference": -0.014, "mean_absolute_difference_as_percent_of_the_mean_size": 7.7, "mean_absolute_difference_in_changes_between_members_as_percent_of_their_mean_size": 7.2}, "PBEsol against r²SCAN": {"on_each_member's_sign": {"agree": 3, "disagree": 0, "too_close_to_tell": 2}, "on_each_pair's_order": {"agree": 7, "disagree": 0, "too_close_to_tell": 3}, "mean_difference": -0.004, "mean_absolute_difference_as_percent_of_the_mean_size": 8.3, "mean_absolute_difference_in_changes_between_members_as_percent_of_their_mean_size": 7.6}}}]}